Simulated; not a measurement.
{"step": "RuH* + H* → Ru* + H2*", "face": "CsCl-type RuSi(110)", "about": "Part of a network of reactions for the thermal atomic layer deposition of RuSi on itself. The slab was cut from the crystal at rev-vdW-DF2's lattice (a = 2.931 Å), and is 6.3 Å thick, with its lowest 50% of atoms held and Ru and Si outermost. In rev-vdW-DF2 it had the lowest surface energy of 8 endings of 5 low-index faces that aren't polar, each in its smallest cell, at chemical potentials midway between those of the film's equilibria with its two neighbouring solids. In rev-vdW-DF2's tests of this slab with Cl, CO and an adatom, a finer k-mesh than the energies' moved an energy of adsorption by up to 0.03 eV (1.5%), a wider cell (where the site was the same) by 0.02 eV (1.1%), and more held layers by 0.04 eV (2.2%), where the percentages are of those energies' mean size. The film is taken to be this form of the crystal, though it may grow in another, or be amorphous.", "method": "Plane-wave PAW DFT in our DFT code. rev-vdW-DF2 made the structures and vibrations, from starts that learned potentials proposed, and r²SCAN+rVV10, optB88-vdW and RPBE are single points on those structures. optB88-vdW is close kin to rev-vdW-DF2, so their agreement shows little, and RPBE has no dispersion, so it binds large fragments too weakly. A star marks what is adsorbed. Each fragment is alone in its cell on a clean face, where a film that grows is crowded and rough. Energies are electronic, with no zero-point energy unless they say so. The slab is Ru32Si32, with its lowest 32 atoms held, in a cell of 0.97 nm² by 20 Å, with a dipole correction. Its k-mesh is 2×2 shifted for structures and 3×3 for energies, which are extrapolated from a Gaussian smearing of 0.2 eV. Each energy had a search for lower electronic states. rev-vdW-DF2's also tested for a magnet, and the other methods have spin only where it found one. Wavenumbers are with the slab held still, so by the reduced mass the stretch of a bond to one of its atoms is too low, by up to about half where that atom is much the lighter. Reactants and products are each at their lowest found, and apart, from runs that aren't among those timed here. For a metal complex that any cycle doses, a whole silane, H2, O2, O3 and N2O, that is only among the forms in which it lands from the gas. Atoms count as bonded within 1.22 times the sum of their covalent radii plus 0.1 Å, and hollows of different stacking aren't told apart.", "search": "The learned potential PET-MAD began 36 scans and 80 guesses with the bonds half made, and refined the lowest, which it also tried at 24 other places. Another learned potential climbed from 32 copies of the lowest tops. DFT tried 2 of the lowest paths, and a lower one may exist. Moves between sites and conformers are taken to be faster than the step. One calculator jumped between all these structures, which is the likely cause of any warning on its trajectory's energy.", "known_errors": ["Against 15 barriers of small molecules on Ru, Rh, Ir and NiAl, derived from measurements (three are those of functionals that match molecular beams, one of them RPBE), the mean absolute error was 0.41 eV (46% of the mean size) in rev-vdW-DF2, 0.50 (55%) in r²SCAN+rVV10, 0.35 (39%) in optB88-vdW and 0.16 (18%) in RPBE. On average rev-vdW-DF2 put the 7 from the gas 0.56 eV (77%) too low, the 5 splittings on the surface 0.29 eV (31%) too low and the 3 recombinations 0.28 eV (22%) too high. In rev-vdW-DF2, 29 differences between them of over 0.2 eV (0.87 on average) were 58% off, and 86% had the right sign. So rev-vdW-DF2 missed our pass mark (0.2 eV and 25%, with differences under 50% off and 85% right in sign). RPBE met it. Trends between faces are barely tested. No measured case had a halogen, a precursor or a large ligand, or was on Mo or a silicide.", "In all 26 whole reactions that were checked against tabulated enthalpies (of metal halides, carbonyls and RuO₄), all four methods put the way from the gaseous precursor to the film too far uphill, by a mean 1.6 to 1.9 eV a molecule (47% to 57% of the mean size). Their spread doesn't show this error, and how it's shared among the steps is unknown.", "A random 162 steps were searched again on PET-MAD alone, about three times as hard and from another seed. In rev-vdW-DF2 its top was over 0.1 eV lower (about 14% of a typical barrier) in 24, and that much higher in 11. Only 10 of the lower ones were converged saddles that lead to the products, and those were at most 0.5 eV lower.", "As a test of the program alone, VASP made r²SCAN+rVV10 single points on the same structures for 1099 steps of smaller fragments without spin. Its barriers differed from our DFT code's by a mean 0.004 eV (0.6% of their mean size), and by at most 0.03."], "outcome": "The top is a saddle that was converged on DFT's forces, with a negative curvature along its mode. DFT relaxations from its two sides gave the structures before and after it. Those could stop at 0.05 eV/Å, so either may be a shelf and no true minimum.", "top_above_the_reactants_eV": {"r²SCAN+rVV10": 1.21, "optB88-vdW": 1.35, "RPBE": 1.26}, "reaction_energy_eV": {"rev-vdW-DF2": 0.35, "r²SCAN+rVV10": 0.15, "optB88-vdW": 0.36, "RPBE": 0.28, "range": "0.21 eV, 74% of their mean size (0.21 eV without RPBE)", "signs": "agree"}, "rates": {"about": "By transition-state theory, at kT/h over the highest in free energy of the top and the two sides, with no tunnelling, diffusion or count of equivalent paths. Where two fragments meet, a constant is per site, and is to be multiplied by both coverages. The adsorbate's atoms vibrate harmonically on a rigid slab, with imaginary modes and those under 50 cm⁻¹ raised to that, which understates the entropy of what is loosely bound.", "°C": [200, 300, 400], "forward": {"rev-vdW-DF2_zero_point_change_to_the_top_eV": 0.03, "rev-vdW-DF2_prefactor_over_the_top_at_300_°C_per_s": "2.8e+12", "log10_rate_constant_per_s": {"rev-vdW-DF2": [-2.4, 0.2, 2.0], "r²SCAN+rVV10": [-0.8, 1.5, 3.1], "optB88-vdW": [-2.2, 0.3, 2.1], "RPBE": [-1.3, 1.1, 2.8], "range": [1.6, 1.3, 1.1], "range_without_RPBE": [1.6, 1.3, 1.1]}}, "backward": {"rev-vdW-DF2_zero_point_change_to_the_top_eV": -0.01, "rev-vdW-DF2_prefactor_over_the_top_at_300_°C_per_s": "2.2e+12", "log10_rate_constant_per_s": {"rev-vdW-DF2": [1.7, 3.6, 4.9], "r²SCAN+rVV10": [1.1, 3.1, 4.5], "optB88-vdW": [1.9, 3.8, 5.0], "RPBE": [2.0, 3.8, 5.1], "range": [0.9, 0.7, 0.6], "range_without_RPBE": [0.8, 0.7, 0.5]}}}, "in_rev-vdW-DF2": {"apart": {"RuH*": "Ru to 2 Ru and 2 Si; H to 1 Ru", "H*": "H to 1 Ru", "Ru*": "Ru to 2 Ru and 2 Si", "H2*": "H to 1 Ru (×2)"}, "along_the_path": {"before": {"eV_against_the_top_on_the_structures_mesh": -0.96, "parting_Ru1–H2_Å": 1.7, "forming_H2–H3_Å": 1.89, "bonded": "Ru to 2 Ru and 2 Si; H to 1 Ru (×2)"}, "top": {"eV_against_the_top_on_the_structures_mesh": 0.0, "parting_Ru1–H2_Å": 2.77, "forming_H2–H3_Å": 0.89, "bonded": "Ru to 2 Ru and 2 Si; H to 1 Ru (×2)"}, "after": {"eV_against_the_top_on_the_structures_mesh": -0.24, "parting_Ru1–H2_Å": 3.33, "forming_H2–H3_Å": 0.89, "bonded": "Ru to 2 Ru and 1 Si; H to 1 Ru (×2)"}}, "at_the_top": {"bonds_to_the_slab_Å": {"Ru1–Si(s)": [2.22, 2.94], "Ru1–Ru(s)": [2.41, 2.91], "H2–Ru(s)": [1.79], "H3–Ru(s)": [1.77]}, "own_bonds_Å": {"H2–H3": 0.89}, "bader_charge_e": -0.45, "bader_charges_e": {"Ru1": -0.41, "H2": -0.02, "H3": -0.02}, "work_function_eV": {"clean": 5.14, "with_it": 4.55}, "d_band_centre_of_the_bonded_atoms_when_clean_eV": -1.33, "moment_of_the_cell_μB": 1.95, "largest_move_of_a_slab_atom_Å": 0.28, "wavenumbers_cm-1": "66i 130 193 273 355 407 836 1555 2525", "structure_Å": "Ru1 0.00 0.00 1.67; H2 -1.74 2.16 1.76; H3 -2.34 2.80 1.71; Si(s) -1.33 0.02 -0.11; Si(s) 0.62 2.37 0.04; Ru(s) -0.15 -2.32 -0.08; Ru(s) 1.59 0.03 -0.14; Ru(s) -1.96 2.45 0.01"}}, "run_times": ["a search for a fragment's poses with the learned potential PET-MAD (66 atoms): 89 s on 16 vCPUs (Intel Xeon).", "a search for a step's saddles with the learned potential PET-MAD (67 atoms): 1,867 s on 16 vCPUs (Intel Xeon).", "rev-vdW-DF2 search for a saddle and its ends in our DFT code, with the learned potential PET-MAD choosing the steps, 2 runs (67 atoms): 496 to 9,199 s each on 16 vCPUs (Intel Xeon).", "rev-vdW-DF2 relaxation of a slab in our DFT code (64 atoms): 22 s on 16 vCPUs (AMD EPYC).", "rev-vdW-DF2 single point on a slab in our DFT code, with a search for lower electronic states, 3 runs (64 to 67 atoms): 17 to 189 s each on 16 vCPUs (AMD EPYC).", "r²SCAN+rVV10 single point on a slab in our DFT code, with a search for lower electronic states, 2 runs (64 to 67 atoms): 117 to 323 s each on 16 vCPUs (Intel Xeon).", "optB88-vdW single point on a slab in our DFT code, with a search for lower electronic states, 2 runs (64 to 67 atoms): 28 to 131 s each on 16 vCPUs (AMD EPYC).", "RPBE single point on a slab in our DFT code, with a search for lower electronic states, 2 runs (64 to 67 atoms): 24 to 129 s each on 16 vCPUs (AMD EPYC).", "searches for saddles and their ends with a learned potential, and not DFT (67 atoms): 15 s on one shared H100.", "rev-vdW-DF2 force constants of an adsorbate by finite differences in our DFT code (67 atoms): 195 s on 16 vCPUs (AMD EPYC)."]}